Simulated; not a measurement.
{"step": "(Cp)* → cyclo[CCHCHCHCH]* + H*", "covered_by": "O*, 9 in the cell, or 7.8 a nm²", "abbreviations": {"Cp": "cyclopentadienyl, C5H5"}, "face": "NiSi₂(111)", "about": "Part of a network of reactions for the thermal atomic layer deposition of NiSi2 on itself. The slab was cut from the crystal at rev-vdW-DF2's lattice (a = 5.437 Å), and is 10.9 Å thick, with its lowest 50% of atoms held and Si outermost. In rev-vdW-DF2 it had the lowest surface energy of 18 endings of 9 low-index faces that aren't polar, each in its smallest cell, at chemical potentials midway between those of the film's equilibria with its two neighbouring solids. In rev-vdW-DF2's tests of this slab with Cl, CO and an adatom, a finer k-mesh than the energies' moved an energy of adsorption by up to 0.02 eV (2.5%), a wider cell (where the site was the same) by 0.009 eV (1.1%), and more held layers by 0.01 eV (1.2%), where the percentages are of those energies' mean size.", "method": "Plane-wave PAW DFT in our DFT code. rev-vdW-DF2 made the structures and vibrations, from starts that learned potentials proposed, and r²SCAN+rVV10, optB88-vdW and RPBE are single points on those structures. optB88-vdW is close kin to rev-vdW-DF2, so their agreement shows little. RPBE has no dispersion, so it binds large fragments too weakly, to the slab and to each other. A star marks what is adsorbed. Energies are electronic, with no zero-point energy unless they say so. PET-MAD ran with D3 dispersion. The slab is Ni36Si72, with its lowest 54 atoms held, in a cell of 1.15 nm² by 27.5 Å, with a dipole correction. Its k-mesh is 2×2 shifted for structures and 3×3 shifted for energies, which are extrapolated from a Gaussian smearing of 0.2 eV. Each energy had a search for lower electronic states. rev-vdW-DF2's also tested for a magnet, and the other methods have spin only where it found one. In a bond or a structure the slab's atoms are marked (s) and the layer's (l), and z is from the slab's highest atom under the layer alone. Atoms count as bonded within 1.22 times the sum of their covalent radii plus 0.1 Å, and hollows of different stacking aren't told apart. Wavenumbers are with the slab held still, so by the reduced mass the stretch of a bond to one of its atoms is too low, by up to about half where that atom is much the lighter. The layer is held still too, so the stretch of a heavy atom's bond to one of its light atoms can be several times too low. The layer's copies are spectators, and whatever the equation names is added to them. Every structure has that same count, which stay whole on the slab but are arranged anew, and its energy is taken against the layer alone, as its own search arranged it, which needn't be the lowest way. What is added can squeeze the spectators into the rest of a small cell, which can cost more than on a wide face at this coverage. Only a metal atom that is added, bare or in a complex, may bond to spectators, and not if one of its ligands is their like. Any other bond to one counts as another species, and so as another step. Whether such a layer would form, or last at a process's temperature, isn't tested here. Each reactant and product is at its lowest found, in a cell of its own with the whole layer.", "the_layer_alone_in_rev-vdW-DF2": {"copies_by_their_bonds": {"O to 1 Ni and 1 Si": 5, "O to 2 Si": 3, "O to 1 Ni and 2 Si": 1}, "copies_under_a_slab_atom": 1, "it_rebuilds_the_face": "It moves atoms of the slab by up to about 1.8 Å."}, "search": "The learned potential PET-MAD began 18 scans and 40 guesses with the bonds half made, tried tops in 64 further arrangements of the spectators, and refined the lowest. Another search began from a low pose of (Cp)* that DFT had relaxed. DFT tried only the lowest few paths, and a lower one may exist. Moves between sites, of the spectators too, are taken to be faster than the step.", "known_errors": ["Against 15 barriers of small molecules on Ru, Rh, Ir and NiAl, derived from measurements (three are those of functionals that match molecular beams, one of them RPBE), the mean absolute error was 0.41 eV (46% of the mean size) in rev-vdW-DF2, 0.50 (55%) in r²SCAN+rVV10, 0.35 (39%) in optB88-vdW and 0.16 (18%) in RPBE. On average rev-vdW-DF2 put the 7 from the gas 0.56 eV (77%) too low, the 5 splittings on the surface 0.29 eV (31%) too low and the 3 recombinations 0.28 eV (22%) too high. In rev-vdW-DF2, 29 differences between them of over 0.2 eV (0.87 on average) were 58% off, and 86% had the right sign. So rev-vdW-DF2 missed our pass mark (0.2 eV and 25%, with differences under 50% off and 85% right in sign). RPBE met it. Trends between faces are barely tested. No measured case had a halogen, a precursor or a large ligand, or was on Mo or a silicide.", "That check is of clean faces. Among spectators only two values were checked, water's binding among O on Ru and CO's barrier to burning among O on Rh (with 0.44 of a layer, against the measured 0.5), and the mean absolute error was 0.18 eV (20% of the mean size) in rev-vdW-DF2, 0.33 (37%) in r²SCAN+rVV10, 0.18 (21%) in optB88-vdW and 0.27 (30%) in RPBE. These are too few for a pass.", "A lower arrangement may exist. A fragment that is no step's reactant has seldom had such a start.", "Of 161 random states and tops on covered faces, a search twice as long from another seed found one lower by over 0.1 eV for 29 (18%), by 1.12 eV at most, and only a higher one for 25. It found one for 1 of the 2 that had none.", "In 14 random cases with no spin in the narrower cells, VASP's r²SCAN+rVV10 gave the saddles' heights over their two ends within 0.008 eV of this program's on average (1.0% of their mean size), and 0.04 eV at worst."], "outcome": "The top is a saddle that was converged on DFT's forces, with a negative curvature along its mode. DFT relaxations from its two sides gave the structures before and after it. Those could stop at 0.05 eV/Å, so either may be a shelf and no true minimum.", "top_above_the_reactants_eV": {"covered": {"rev-vdW-DF2": 1.57, "r²SCAN+rVV10": 1.74, "optB88-vdW": 1.52, "RPBE": 1.59, "range": "0.22 eV, 14% of their mean size (0.22 eV without RPBE)"}, "clean": {"rev-vdW-DF2": 1.33, "r²SCAN+rVV10": 1.25, "optB88-vdW": 1.44, "RPBE": 1.5}}, "rise_of_the_top_from_the_clean_face_eV": {"rev-vdW-DF2": 0.15, "r²SCAN+rVV10": 0.23, "optB88-vdW": 0.13, "RPBE": 0.46, "range": "0.33 eV, 136% of their mean size (0.10 eV without RPBE)", "signs": "agree"}, "rates": {"about": "By transition-state theory, at kT/h over the highest in free energy of the top and the two sides, with no tunnelling, diffusion or count of equivalent paths. Where two fragments meet, a constant is per site, and is to be multiplied by both coverages. The adsorbate's atoms vibrate harmonically on a rigid slab, with imaginary modes and those under 50 cm⁻¹ raised to that, which understates the entropy of what is loosely bound. They leave out the layer's own vibrations and the entropy of its arrangements. The products apart have no energy here, so no rise to them is counted.", "°C": [200, 300, 400], "forward": {"rev-vdW-DF2_zero_point_change_to_the_top_eV": -0.19, "rev-vdW-DF2_prefactor_over_the_top_at_300_°C_per_s": "1.1e+13", "log10_rate_constant_per_s": {"rev-vdW-DF2": [-1.8, 0.9, 2.8], "r²SCAN+rVV10": [-3.6, -0.6, 1.5], "optB88-vdW": [-1.3, 1.3, 3.1], "RPBE": [-2.0, 0.7, 2.6], "range": [2.3, 1.9, 1.6], "range_without_RPBE": [2.3, 1.9, 1.6]}}}, "in_rev-vdW-DF2": {"apart": {"(Cp)*": "C to 1 Si (×2); C to 1 Ni", "cyclo[CCHCHCHCH]*": "C to 1 Ni and 1 Si; C to 1 Si (×2)"}, "along_the_path": {"before": {"eV_against_the_top_on_the_structures_mesh": -1.59, "parting_C1–H2_Å": 1.1, "bonded": "C to 1 Si (×2); C to 1 Ni"}, "top": {"eV_against_the_top_on_the_structures_mesh": 0.0, "parting_C1–H2_Å": 1.66, "bonded": "C to 1 Si (×2); H to 1 Si; C to 1 Ni"}, "after": {"eV_against_the_top_on_the_structures_mesh": -1.26, "parting_C1–H2_Å": 3.57, "bonded": "C to 1 Si (×2); H to 1 Si; C to 1 Ni"}}, "at_the_top": {"bonds_to_the_slab_Å": {"C1–Si(s)": [1.88], "H2–Si(s)": [1.81], "C3–Ni(s)": [2.12], "C5–Si(s)": [2.11]}, "own_bonds_Å": {"C1–C3": 1.5, "C3–C5": 1.51, "C5–C7": 1.46, "C1–C9": 1.45, "C7–C9": 1.38}, "bader_charge_e": -1.07, "bader_charges_e": {"C1": -0.65, "C3": -0.18, "C5": -0.4, "C7": -0.02, "C9": -0.03}, "work_function_eV": {"the_layer_alone": 5.81, "with_it": 5.28}, "wavenumbers_cm-1": "1368i 134 154 188 219 287 393 584 639 760 786 808 854 897 920 939 955 1007 1030 1077 1094 1162 1178 1251 1346 1438 2994 3034 3110 3126", "to_the_nearest_spectators_Å": ["H4–O(l) 2.00", "H10–O(l) 2.41", "H2–O(l) 2.60"], "structure_Å": "C1 0.00 0.00 0.58; H2 1.49 0.63 0.95; C3 -1.14 0.96 0.43; H4 -0.98 1.96 0.83; C5 -2.38 0.25 0.91; H6 -3.14 0.84 1.46; C7 -1.90 -0.99 1.50; H8 -2.54 -1.74 1.96; C9 -0.54 -1.14 1.29; H10 0.05 -2.02 1.54; Si(s) 0.57 -0.19 -1.20; Si(s) 3.14 0.65 0.22; Ni(s) -1.37 1.12 -1.67; Si(s) -3.31 -0.11 -0.94; O(l) -1.50 3.87 0.50; O(l) 1.67 -2.79 -0.07; O(l) 3.55 -0.91 0.61"}}, "doubts": ["Some of these results are doubtful; see the notes after them."], "notes_on_the_results": {"doubts": ["(Cp)*, with the layer, moves an atom of the slab by about 2.2 Å, so it doesn't simply lie on the face as that was cut.", "cyclo[CCHCHCHCH]*, with the layer, moves an atom of the slab by about 2.23 Å, so it doesn't simply lie on the face as that was cut.", "In rev-vdW-DF2 2 of 4 starts of cyclo[CCHCHCHCH]* didn't stay as they were. The lowest of those moved an atom of the surface by 2.4 Å, 0.42 eV below the given state, which may be short-lived.", "The top, with the layer, moves an atom of the slab by about 2.25 Å, so it doesn't simply lie on the face as that was cut.", "The top is taken against the reactant's rearranged layer too."]}, "run_times": ["a search for a fragment's layers with the learned potential PET-MAD (126 atoms): 10,019 s on 16 vCPUs (AMD EPYC).", "anneals by molecular dynamics, and relaxations with a learned potential, and not DFT (117 atoms): 36 s on one shared H100.", "relaxations with a learned potential, and not DFT (117 atoms): 1 s on one shared H100.", "rev-vdW-DF2 relaxation of a slab in our DFT code, 5 runs (117 atoms): 93 to 184 s each on 16 vCPUs (AMD EPYC).", "rev-vdW-DF2 single point on a slab in our DFT code, with a search for lower electronic states, 5 runs (117 to 127 atoms): 28 to 746 s each on 16 vCPUs (AMD EPYC, Intel Xeon).", "a search for a fragment's poses with the learned potential PET-MAD (118 atoms): 851 s on 16 vCPUs (AMD EPYC).", "a search for a step's saddles with the learned potential PET-MAD, 3 runs (118 to 127 atoms): 1,194 to 2,150 s each on 16 vCPUs (AMD EPYC, Intel Xeon).", "a search for a fragment's poses among spectators with the learned potential PET-MAD (127 atoms): 1,420 s on 16 vCPUs (Intel Xeon).", "rev-vdW-DF2 search for a saddle and its ends in our DFT code, with the learned potential PET-MAD choosing the steps, 2 runs (127 atoms): 648 to 2,384 s each on 16 vCPUs (AMD EPYC).", "r²SCAN+rVV10 single point on a slab in our DFT code, with a search for lower electronic states, 3 runs (117 to 127 atoms): 252 to 556 s each on 16 vCPUs (AMD EPYC, Intel Xeon).", "optB88-vdW single point on a slab in our DFT code, with a search for lower electronic states, 3 runs (117 to 127 atoms): 59 to 273 s each on 16 vCPUs (AMD EPYC, Intel Xeon).", "RPBE single point on a slab in our DFT code, with a search for lower electronic states, 3 runs (117 to 127 atoms): 63 to 74 s each on 16 vCPUs (AMD EPYC, Intel Xeon).", "rev-vdW-DF2 force constants of an adsorbate by finite differences in our DFT code, 2 runs (127 atoms): 472 to 599 s each on 16 vCPUs (AMD EPYC)."]}